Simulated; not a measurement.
{"material": "amorphous SiO₂/largely crystalline HfO₂ with an oxide layer of 50% Ba and 50% Yb", "family": "dipole layers between amorphous silica and largely crystalline hafnia", "design": {"dopant": "Ba", "codopant": "Yb", "share": 50}, "added_cations_1e14_per_cm2": {"Ba": 3.63, "Yb": 3.63}, "method": "Learned potentials made this structure. NEP89 quenched the two films, and PET-MAD relaxed them, and then, with every mass set to 25 u, melted the middle of the stack at 5000 K, held it at 3200 K for 4.5 ps, cooled it to 1400 K in 9 ps and then to 100 K, and relaxed it. r²SCAN in VASP at 420 eV (PAW, Γ point, dipole correction) then relaxed it for up to 12 steps, towards 0.12 eV/Å. Atoms tagged 0 stayed where the potentials put them, and those tagged 2 moved as one body. A threshold shift is the vacuum step of a blank, which is the same stack with a layer of HfO₂, less this stack's. The learned potential is poor for open 4f shells, so it melted Lu in place of Yb, and only the DFT relaxation tells the two apart. There Yb is trivalent, with its 4f electrons held in the core, so their levels are left out of the gap. Our DFT code has no PAW file of Eu, Gd or Yb with 4f in the core, so VASP calculated these cells. The undoped ones are our DFT code's.", "check_against_measurements": "This method missed its check: for six elements, differences between mean shifts were 0.32 V off, where 0.25 was allowed and predicting no change gives 0.44. That supports a large change's direction, and not its size. The other quantities are unchecked. No measured shift was compared for Ba. No measured shift was compared for Yb.", "limits": "There is no silicon channel, gate metal or fixed charge, and the layer was put at the interface by hand. The potentials have no explicit long-range electrostatics. PET-MAD's energies favour large dipoles more than r²SCAN's do, so it probably exaggerates differences between layers. The slab's free faces can set its gap. The melt's height is fixed by an assumed volume for each oxide, which the added thickness mostly repeats.", "note": "This is one small glass. Its step scatters from glass to glass by 0.6 to 1.2 V, depending on the layer, so only the mean of many is a prediction. A state's shares are of its weight inside VASP's PAW spheres, and another division would give other shares.", "zero_of_the_shifts": "The blank only adds HfO₂ to HfO₂, which should shift nothing, yet its vacuum step lies 0.26 ± 0.05 V from that of the stack with no layer, for an unknown cause. So the zero of these shifts is unsure by about that much, and those from the blank were mostly more negative than the measured ones.", "threshold_shift_of_all_cells_V": {"mean": -0.922, "standard_error": 0.08, "cells": 127, "mean_from_the_stack_with_no_layer": -0.654}, "r2SCAN": {"vacuum_step_hafnia_less_silica_eV": -0.039, "slab_gap_eV": 3.792, "highest_filled_state_shares": {"O": 0.88, "Si": 0.0, "Hf": 0.05, "Ba": 0.03, "Yb": 0.04}, "lowest_empty_state_shares": {"O": 0.56, "Si": 0.32, "Hf": 0.04, "Ba": 0.03, "Yb": 0.05}, "threshold_shift_V": -0.967, "largest_force_left_eV_per_angstrom": 0.27, "dopants": {"Ba": {"effective_coordination_number": 5.51, "oxygen_bond_angstrom": 2.715, "share_of_its_oxygens_on_Si": 0.35, "share_of_its_oxygens_on_Hf": 0.75}, "Yb": {"effective_coordination_number": 5.23, "oxygen_bond_angstrom": 2.202, "share_of_its_oxygens_on_Si": 0.35, "share_of_its_oxygens_on_Hf": 0.6}}, "Si_O_Si_bridges": 44, "oxygens_on_one_Si": 8, "O_O_bonds": 0}, "structure_from_the_learned_potentials": {"cell_angstrom": [10.5, 10.5, 29.0], "elements": "O Si O Si O O O O O O Si O Si O O O O Si O Si O O O Si O O Si O O O O Si Si Si O O Si O Si O O O O O O O Si Si Si O Si O Si Si O Si O O O O Si O Si Si O O O O O O Si O O Hf O O Hf Hf Hf Hf O Hf O O Hf O Hf Hf Hf Hf O Hf O O O Hf O O Hf Hf O O O O O O O O O O O Hf Hf O O O O O Hf O Hf Hf O Hf Hf O O O Hf O O O O O O O Hf O O O O O O O O O Ba O Yb O Yb Ba Yb O Ba O O O Ba O Yb O", "tags": "011100111010010010100100011001100000111000110001110100000111101111111011211212222112122221111221122112222122121211212221211211122221121111121211111111111111111111", "positions_angstrom": [[3.092, 1.121, 7.432], [0.146, 8.616, 11.266], [5.332, 5.895, 9.676], [5.768, 9.088, 10.683], [2.183, 6.984, 5.64], [3.866, 6.94, 7.681], [1.731, 2.194, 9.48], [10.17, 8.171, 9.779], [2.82, 0.777, 11.408], [9.058, 6.115, 8.35], [2.734, 9.841, 10.613], [5.565, 9.463, 7.273], [1.804, 0.98, 8.397], [0.147, 5.694, 10.348], [3.583, 2.873, 5.617], [0.832, 9.074, 6.279], [9.392, 1.4, 9.776], [8.568, 6.41, 6.839], [1.955, 10.103, 9.228], [7.041, 9.083, 7.835], [3.903, 4.361, 7.914], [10.18, 7.429, 12.276], [1.005, 6.893, 7.952], [4.42, 4.039, 6.4], [9.868, 6.897, 5.95], [5.778, 7.706, 11.564], [6.688, 1.365, 11.487], [9.535, 0.22, 5.271], [8.294, 2.97, 7.9], [0.466, 1.914, 11.842], [4.208, 9.287, 10.299], [8.001, 0.454, 5.803], [0.483, 0.132, 6.005], [3.167, 1.306, 5.826], [6.786, 10.088, 5.066], [8.024, 4.979, 6.216], [2.808, 5.072, 11.421], [6.812, 5.475, 12.133], [4.636, 6.158, 16.456], [7.524, 7.674, 7.081], [7.779, 2.079, 5.625], [0.487, 0.898, 7.452], [6.814, 8.941, 9.445], [9.877, 4.777, 12.804], [7.997, 10.326, 7.333], [5.934, 3.531, 6.607], [3.774, 6.914, 6.036], [8.198, 2.534, 9.462], [1.913, 2.096, 11.085], [1.773, 8.794, 11.401], [7.532, 3.424, 6.549], [8.306, 3.692, 10.53], [3.947, 5.738, 8.788], [5.308, 9.598, 5.676], [4.627, 8.132, 5.325], [0.841, 7.464, 6.428], [4.285, 0.281, 5.259], [6.838, 1.644, 9.884], [6.216, 10.304, 11.667], [9.927, 10.002, 11.654], [9.657, 1.059, 11.323], [4.343, 5.45, 5.572], [10.362, 6.689, 9.105], [5.642, 6.085, 11.265], [3.659, 2.625, 14.893], [1.728, 5.76, 12.379], [2.643, 3.449, 11.616], [2.782, 5.623, 9.907], [8.282, 1.431, 12.165], [1.712, 0.873, 5.194], [0.13, 5.876, 11.979], [5.957, 2.501, 12.323], [3.748, 3.142, 21.928], [6.333, 8.705, 17.707], [2.609, 3.063, 18.194], [8.948, 8.389, 23.882], [9.691, 6.884, 16.584], [10.245, 3.137, 23.51], [2.334, 8.39, 22.41], [4.997, 3.138, 23.512], [6.469, 10.138, 22.12], [6.43, 1.428, 18.574], [5.458, 0.258, 17.201], [8.997, 6.637, 21.925], [9.069, 10.255, 19.765], [8.948, 1.391, 23.882], [10.245, 6.637, 23.51], [10.246, 10.137, 23.511], [7.582, 1.388, 22.407], [8.011, 4.099, 16.038], [2.74, 8.301, 20.224], [3.837, 3.193, 19.807], [8.431, 5.563, 17.925], [8.997, 10.137, 21.925], [3.699, 8.391, 23.886], [6.489, 4.813, 18.635], [6.759, 3.962, 14.508], [3.699, 4.894, 23.886], [2.333, 4.891, 22.411], [4.228, 6.771, 19.796], [5.19, 3.073, 18.158], [0.889, 4.888, 23.933], [3.699, 1.391, 23.885], [8.949, 4.89, 23.883], [1.22, 6.64, 22.122], [8.742, 5.732, 15.21], [8.999, 3.138, 21.924], [6.142, 8.387, 23.93], [10.499, 10.175, 18.358], [6.47, 3.137, 22.122], [10.5, 3.123, 18.176], [4.996, 10.137, 23.512], [1.15, 1.416, 18.525], [7.724, 3.039, 18.039], [6.141, 1.388, 23.933], [5.058, 8.822, 19.359], [1.22, 3.138, 22.123], [1.22, 10.14, 22.122], [7.583, 4.888, 22.407], [7.752, 1.436, 20.232], [2.332, 1.389, 22.411], [9.058, 6.469, 19.743], [10.248, 1.47, 20.104], [7.582, 8.388, 22.407], [3.704, 10.174, 19.871], [0.01, 7.104, 18.549], [1.411, 1.362, 16.45], [3.748, 10.139, 21.927], [4.996, 6.637, 23.511], [6.469, 6.638, 22.12], [3.748, 6.641, 21.926], [7.759, 4.788, 20.286], [7.87, 8.125, 16.588], [0.891, 8.388, 23.934], [9.114, 2.791, 15.172], [2.46, 1.471, 20.302], [9.207, 3.175, 19.746], [2.628, 4.954, 20.218], [10.294, 4.88, 20.092], [0.891, 1.387, 23.934], [5.002, 1.297, 19.961], [6.141, 4.887, 23.932], [3.631, 6.202, 17.814], [5.07, 7.769, 16.316], [0.037, 8.404, 15.703], [7.696, 10.288, 18.262], [9.483, 0.177, 15.974], [6.146, 6.828, 18.828], [3.627, 1.704, 16.727], [8.289, 8.369, 20.2], [4.818, 3.873, 13.825], [2.074, 8.449, 17.064], [8.029, 3.767, 12.65], [4.294, 5.405, 12.024], [1.066, 3.655, 14.911], [6.009, 5.261, 16.688], [4.09, 5.626, 15.041], [2.839, 0.116, 18.159], [6.902, 7.213, 14.307], [5.075, 4.866, 20.062], [1.246, 4.924, 18.491], [0.786, 5.611, 16.518]]}, "structure_after_r2SCAN": {"cell_angstrom": [10.5, 10.5, 29.0], "elements": "O Si O Si O O O O O O Si O Si O O O O Si O Si O O O Si O O Si O O O O Si Si Si O O Si O Si O O O O O O O Si Si Si O Si O Si Si O Si O O O O Si O Si Si O O O O O O Si O O Hf O O Hf Hf Hf Hf O Hf O O Hf O Hf Hf Hf Hf O Hf O O O Hf O O Hf Hf O O O O O O O O O O O Hf Hf O O O O O Hf O Hf Hf O Hf Hf O O O Hf O O O O O O O Hf O O O O O O O O O Ba O Yb O Yb Ba Yb O Ba O O O Ba O Yb O", "tags": "011100111010010010100100011001100000111000110001110100000111101111111011211212222112122221111221122112222122121211212221211211122221121111121211111111111111111111", "positions_angstrom": [[3.092, 1.121, 7.432], [0.176, 8.609, 11.263], [5.352, 5.884, 9.645], [5.792, 9.088, 10.681], [2.183, 6.984, 5.64], [3.866, 6.94, 7.681], [1.744, 2.201, 9.464], [10.168, 8.172, 9.778], [2.83, 0.778, 11.393], [9.058, 6.115, 8.35], [2.757, 9.84, 10.604], [5.565, 9.463, 7.273], [1.804, 0.98, 8.397], [0.187, 5.704, 10.34], [3.583, 2.873, 5.617], [0.832, 9.074, 6.279], [9.404, 1.349, 9.741], [8.568, 6.41, 6.839], [1.972, 10.103, 9.218], [7.041, 9.083, 7.835], [3.903, 4.361, 7.914], [10.209, 7.425, 12.274], [1.005, 6.893, 7.952], [4.42, 4.039, 6.4], [9.868, 6.897, 5.95], [5.834, 7.691, 11.527], [6.72, 1.375, 11.486], [9.535, 0.22, 5.271], [8.294, 2.97, 7.9], [0.481, 1.918, 11.808], [4.234, 9.289, 10.292], [8.001, 0.454, 5.803], [0.483, 0.132, 6.005], [3.167, 1.306, 5.826], [6.786, 10.088, 5.066], [8.024, 4.979, 6.216], [2.842, 5.086, 11.41], [6.853, 5.416, 12.088], [4.81, 6.32, 16.354], [7.524, 7.674, 7.081], [7.779, 2.079, 5.625], [0.487, 0.898, 7.452], [6.83, 8.95, 9.435], [9.961, 4.748, 12.764], [7.997, 10.326, 7.333], [5.934, 3.531, 6.607], [3.774, 6.914, 6.036], [8.237, 2.524, 9.465], [1.934, 2.107, 11.072], [1.806, 8.772, 11.373], [7.532, 3.424, 6.549], [8.413, 3.643, 10.564], [3.947, 5.738, 8.788], [5.308, 9.598, 5.676], [4.627, 8.132, 5.325], [0.841, 7.464, 6.428], [4.285, 0.281, 5.259], [6.857, 1.666, 9.88], [6.239, 10.312, 11.65], [9.973, 9.999, 11.651], [9.685, 1.046, 11.295], [4.343, 5.45, 5.572], [10.365, 6.691, 9.108], [5.7, 6.068, 11.233], [3.736, 2.791, 14.803], [1.781, 5.789, 12.37], [2.662, 3.466, 11.582], [2.79, 5.642, 9.899], [8.316, 1.4, 12.149], [1.712, 0.873, 5.194], [0.181, 5.881, 11.973], [6.02, 2.51, 12.341], [3.954, 3.293, 21.746], [6.542, 8.838, 17.6], [2.795, 3.19, 18.034], [9.154, 8.539, 23.7], [9.859, 6.997, 16.43], [10.451, 3.288, 23.328], [2.54, 8.541, 22.228], [5.203, 3.289, 23.33], [6.675, 10.289, 21.938], [6.614, 1.579, 18.42], [5.648, 0.421, 17.056], [9.203, 6.788, 21.742], [9.252, 10.405, 19.6], [9.154, 1.541, 23.7], [10.451, 6.788, 23.328], [10.452, 10.288, 23.329], [7.788, 1.539, 22.225], [8.17, 4.212, 15.942], [2.937, 8.457, 20.051], [4.027, 3.347, 19.646], [8.609, 5.72, 17.779], [9.203, 10.287, 21.743], [3.905, 8.542, 23.704], [6.67, 4.969, 18.511], [6.862, 4.049, 14.483], [3.905, 5.045, 23.704], [2.539, 5.042, 22.229], [4.422, 6.924, 19.656], [5.393, 3.238, 18.035], [1.095, 5.039, 23.75], [3.905, 1.542, 23.703], [9.155, 5.04, 23.701], [1.426, 6.791, 21.939], [8.884, 5.826, 15.082], [9.205, 3.289, 21.742], [6.348, 8.538, 23.748], [10.688, 10.308, 18.215], [6.676, 3.288, 21.94], [10.685, 3.263, 17.998], [5.202, 10.288, 23.329], [1.327, 1.553, 18.375], [7.914, 3.19, 17.879], [6.347, 1.538, 23.751], [5.264, 8.981, 19.227], [1.426, 3.289, 21.941], [1.426, 10.291, 21.94], [7.789, 5.039, 22.225], [7.944, 1.587, 20.056], [2.538, 1.54, 22.229], [9.268, 6.612, 19.58], [10.434, 1.621, 19.927], [7.788, 8.539, 22.225], [3.901, 10.326, 19.705], [0.188, 7.26, 18.372], [1.568, 1.465, 16.306], [3.954, 10.29, 21.745], [5.202, 6.788, 23.328], [6.675, 6.788, 21.938], [3.954, 6.792, 21.744], [7.96, 4.935, 20.118], [8.043, 8.248, 16.442], [1.097, 8.539, 23.752], [9.182, 2.914, 14.928], [2.652, 1.614, 20.131], [9.407, 3.324, 19.583], [2.818, 5.085, 20.052], [10.488, 5.021, 19.9], [1.097, 1.538, 23.752], [5.183, 1.443, 19.781], [6.347, 5.038, 23.75], [3.792, 6.324, 17.693], [5.243, 7.93, 16.24], [0.189, 8.512, 15.542], [7.888, 10.439, 18.1], [9.644, 0.259, 15.837], [6.321, 6.971, 18.699], [3.807, 1.796, 16.603], [8.472, 8.518, 20.002], [4.951, 3.995, 13.761], [2.212, 8.582, 16.962], [8.14, 3.712, 12.725], [4.334, 5.419, 11.979], [1.198, 3.724, 14.846], [6.199, 5.446, 16.574], [4.288, 5.794, 14.924], [3.013, 0.254, 18.003], [7.01, 7.267, 14.235], [5.26, 5.021, 19.92], [1.449, 5.056, 18.32], [0.946, 5.734, 16.354]]}, "run_times": ["melt and quench of 2 cells with the learned potential PET-MAD, 64 runs (162 atoms): 2,030 to 5,521 s each on 4 vCPUs (AMD EPYC, Intel Xeon).", "r²SCAN relaxation in VASP, 128 runs (162 atoms): 865 to 6,816 s each on 16 vCPUs (AMD EPYC, Intel Xeon).", "HSE06 single point in VASP, 4 runs (162 atoms): 1,138 to 2,024 s each on 16 vCPUs (AMD EPYC, Intel Xeon)."]}